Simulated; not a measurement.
{"formula": "YVF7", "space_group": "P2_1/c", "property": "vacancy", "of": {"defect": "F vacancy", "site": ["F", "4e", 0.0435, 0.7411, 0.9533], "charge": 0}, "method": {"name": "r²SCAN+U (U = 1 eV on V) supercell, relaxed in a fixed cell", "program": "dft", "known_error": ""}, "notes": ["It is in a ferromagnetic supercell of 72 atoms that repeats every 10.3 Å.", "With a U, the energy of elemental F has a shift that is fitted to measured formation enthalpies.", "In the compound the chemical potential of F is at most its element's, and wherever it is lower, the vacancy costs less by as much.", "Only the neutral defect was calculated, though in a crystal with a gap a charged one may cost less.", "An element's sites are numbered in the order in which the structure lists them.", "The remaining notes are on the crystal's structure and ground state.", "In our tests on five chlorides and bromides, the gap in r²SCAN with a U was up to 1.5 eV too narrow. We have tested no fluoride, whose gap may be several eV too narrow.", "r²SCAN+U can choose the wrong magnetic order, or give one to a crystal that really has none.", "A U can give moments to a compound with one d electron that really has none, as it does the metal SrVO₃, and VO₂, whose ions really pair."], "caution": "The crystal's structure or ground state is in some doubt; see the notes after the results.", "values": {"formation_energy_with_its_atom_put_in_its_element_eV": 3.55, "element_as": "F₂'s fitted energy", "change_of_net_moment_muB": 1.0}, "structure": {"cell": {"a": 8.703, "b": 5.419, "c": 11.654, "beta": 117.06}, "sites": [["Y", "4e", 0.1919, 0.2412, 0.2693], ["V", "4e", 0.2734, 0.7468, 0.0448], ["F", "4e", 0.0308, 0.589, 0.7291], ["F", "4e", 0.0435, 0.7411, 0.9533], ["F", "4e", 0.2527, 0.5472, 0.1691], ["F", "4e", 0.2684, 0.0242, 0.1374], ["F", "4e", 0.2858, 0.038, 0.4568], ["F", "4e", 0.2937, 0.5523, 0.4232], ["F", "4e", 0.4945, 0.2347, 0.3616]], "relaxed_in": "r²SCAN+U (U = 1 eV on V)", "starting_structure": "a guess, made by putting other elements into another crystal's structure, and relaxing or resizing it with learned potentials"}, "ground_state": {"method": "r²SCAN+U", "program": "dft", "energy_above_hull_meV_per_atom": 0, "magnetic_order": "ferromagnetic", "kind_of_order_is_decided_in_this_method": false}, "notes_on_the_results": {"notes": ["Of the sites that DFT relaxed, the cheapest is F2.", "Relaxing moves the nearest atom, V, by 0.15 Å outwards.", "The crystal's gap in r²SCAN+U is 1.41 eV, and the vacancy leaves 2.0 electrons in it, about 0.8 eV above the valence band.", "Taken as a simple anion's, the vacancy frees one electron. A U can hold it on single atoms, so relaxations were started with it on chosen atoms, and with none chosen. In the lowest, it goes mainly to 1 V at 1.8 Å from the empty site. The moment within that atom's sphere is 1.5 μB, against 0.8 in the crystal. Every start ended in that state. Other placements may be lower.", "A learned potential (PET-OMat) gave DFT its first guesses, and found no other low minimum by pushing the atoms around this vacancy. Also relaxed: F1, 0.10 eV higher (its largest move is F's 0.58 Å and its highest filled level lies about 1.2 eV above the valence band); F6 from a pushed guess, 0.14 eV higher (its largest move is F's 0.42 Å and its highest filled level lies about 0.9 eV above the valence band); F7, 0.19 eV higher (its largest move is F's 0.30 Å and its highest filled level lies about 0.9 eV above the valence band); F5, 0.27 eV higher; F4, 0.39 eV higher. F3 doesn't count, since on relaxing a neighbour moves into the vacancy.", "The remaining notes are on the crystal's structure and ground state.", "The magnetic order is undecided, since the lowest states are too close to rank with confidence.", "The gap depends on the order: in r²SCAN+U and on the same k-points, another state, with opposed spins and no net moment, has a gap that is 0.11 eV wider."]}, "run_times": {"this_property": ["The learned potential PET-OMat, relaxations of a supercell with a vacancy (71 atoms, 7 defect positions): 4.0 min on 16 vCPUs (AMD EPYC).", "r²SCAN+U relaxation in a fixed cell, 31 runs (9 k-points, spin-polarised): from 1.8 min (72 atoms, 6 steps) to 10 min (71 atoms, 33 steps) on 16 vCPUs, summing to 2.3 h.", "r²SCAN+U single point, 5 runs (spin-polarised): from 12 s (36 atoms, 18 k-points) to 80 s (71 atoms, 18 k-points) on 16 vCPUs, summing to 4.0 min.", "Together these used 39 vCPU-hours.", "Its runs, timed or not, include those on the perfect crystal, but not any shared ones behind its element's energy."]}}